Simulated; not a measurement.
{"step": "AlH(MeCp)* → Al(MeCp)* + H*", "abbreviations": {"MeCp": "methylcyclopentadienyl, C6H7"}, "face": "Al₃Sc(111)", "about": "Part of a network of reactions for the thermal atomic layer deposition of Al3Sc on itself. The slab was cut from the crystal at rev-vdW-DF2's lattice (a = 4.094 Å), and is 7.3 Å thick, with its lowest 50% of atoms held and Al and Sc outermost. In rev-vdW-DF2 it had the lowest surface energy of 9 endings of 5 low-index faces that aren't polar, each in its smallest cell, at chemical potentials midway between those of the film's equilibria with its two neighbouring solids. In rev-vdW-DF2's tests of this slab with Cl, CO and an adatom, a finer k-mesh than the energies' moved an energy of adsorption by up to 0.03 eV (2.3%), a wider cell (where the site was the same) by 0.04 eV (2.8%), and more held layers by 0.11 eV (7.6%), where the percentages are of those energies' mean size.", "method": "Plane-wave PAW DFT in our DFT code. rev-vdW-DF2 made the structures and vibrations, from starts that learned potentials proposed, and r²SCAN+rVV10, optB88-vdW and RPBE are single points on those structures. optB88-vdW is close kin to rev-vdW-DF2, so their agreement shows little, and RPBE has no dispersion, so it binds large fragments too weakly. A star marks what is adsorbed. Each fragment is alone in its cell on a clean face, where a film that grows is crowded and rough. Energies are electronic, with no zero-point energy unless they say so. The slab is Al48Sc16, with its lowest 32 atoms held, in a cell of 1.16 nm² by 25 Å, with a dipole correction. Its k-mesh is 2×2 shifted for structures and 3×3 shifted for energies, which are extrapolated from a Gaussian smearing of 0.2 eV. Each energy had a search for lower electronic states. rev-vdW-DF2's also tested for a magnet, and the other methods have spin only where it found one. Wavenumbers are with the slab held still, so by the reduced mass the stretch of a bond to one of its atoms is too low, by up to about half where that atom is much the lighter. Reactants and products are each at their lowest found, and apart, from runs that aren't among those timed here. Atoms count as bonded within 1.22 times the sum of their covalent radii plus 0.1 Å, and hollows of different stacking aren't told apart.", "search": "The learned potential PET-MAD began 18 scans and 40 guesses with the bonds half made, and refined the lowest, which it also tried at 24 other places. Another learned potential climbed from 32 copies of the lowest tops. DFT tried 4 of the lowest paths, and a lower one may exist. Moves between sites and conformers are taken to be faster than the step. One calculator jumped between all these structures, which is the likely cause of any warning on its trajectory's energy.", "known_errors": ["Against 15 barriers of small molecules on Ru, Rh, Ir and NiAl, derived from measurements (three are those of functionals that match molecular beams, one of them RPBE), the mean absolute error was 0.41 eV (46% of the mean size) in rev-vdW-DF2, 0.50 (55%) in r²SCAN+rVV10, 0.35 (39%) in optB88-vdW and 0.16 (18%) in RPBE. On average rev-vdW-DF2 put the 7 from the gas 0.56 eV (77%) too low, the 5 splittings on the surface 0.29 eV (31%) too low and the 3 recombinations 0.28 eV (22%) too high. In rev-vdW-DF2, 29 differences between them of over 0.2 eV (0.87 on average) were 58% off, and 86% had the right sign. So rev-vdW-DF2 missed our pass mark (0.2 eV and 25%, with differences under 50% off and 85% right in sign). RPBE met it. Trends between faces are barely tested. No measured case had a halogen, a precursor or a large ligand, or was on Mo or a silicide.", "In all 26 whole reactions that were checked against tabulated enthalpies (of metal halides, carbonyls and RuO₄), all four methods put the way from the gaseous precursor to the film too far uphill, by a mean 1.6 to 1.9 eV a molecule (47% to 57% of the mean size). Their spread doesn't show this error, and how it's shared among the steps is unknown.", "A random 162 steps were searched again on PET-MAD alone, about three times as hard and from another seed. In rev-vdW-DF2 its top was over 0.1 eV lower (about 14% of a typical barrier) in 24, and that much higher in 11. Only 10 of the lower ones were converged saddles that lead to the products, and those were at most 0.5 eV lower.", "As a test of the program alone, VASP made r²SCAN+rVV10 single points on the same structures for 1099 steps of smaller fragments without spin. Its barriers differed from our DFT code's by a mean 0.004 eV (0.6% of their mean size), and by at most 0.03."], "outcome": "The top is a saddle that was converged on DFT's forces, with a negative curvature along its mode. DFT relaxations from its two sides gave the structures before and after it. Those could stop at 0.05 eV/Å, so either may be a shelf and no true minimum.", "top_above_the_reactants_eV": {"rev-vdW-DF2": 0.22, "r²SCAN+rVV10": 0.25, "optB88-vdW": 0.25, "RPBE": 0.23, "range": "0.03 eV, 13% of their mean size (0.03 eV without RPBE)"}, "reaction_energy_eV": {"rev-vdW-DF2": -0.12, "r²SCAN+rVV10": -0.24, "optB88-vdW": -0.09, "RPBE": -0.25, "range": "0.16 eV, 91% of their mean size (0.15 eV without RPBE)", "signs": "agree"}, "rates": {"about": "By transition-state theory, at kT/h over the highest in free energy of the top and the two sides, with no tunnelling, diffusion or count of equivalent paths. Where two fragments meet, a constant is per site, and is to be multiplied by both coverages. The adsorbate's atoms vibrate harmonically on a rigid slab, with imaginary modes and those under 50 cm⁻¹ raised to that, which understates the entropy of what is loosely bound.", "°C": [200, 300, 400], "forward": {"rev-vdW-DF2_zero_point_change_to_the_top_eV": -0.07, "rev-vdW-DF2_prefactor_over_the_top_at_300_°C_per_s": "9.4e+12", "log10_rate_constant_per_s": {"rev-vdW-DF2": [11.3, 11.6, 11.9], "r²SCAN+rVV10": [11.0, 11.4, 11.7], "optB88-vdW": [11.0, 11.4, 11.7], "RPBE": [11.2, 11.6, 11.8], "range": [0.3, 0.2, 0.2], "range_without_RPBE": [0.3, 0.2, 0.2]}}, "backward": {"rev-vdW-DF2_zero_point_change_to_the_top_eV": -0.04, "rev-vdW-DF2_prefactor_over_the_top_at_300_°C_per_s": "5.2e+12", "log10_rate_constant_per_s": {"rev-vdW-DF2": [9.5, 10.1, 10.5], "r²SCAN+rVV10": [7.9, 8.8, 9.4], "optB88-vdW": [9.5, 10.1, 10.5], "RPBE": [8.1, 8.9, 9.5], "range": [1.6, 1.3, 1.1], "range_without_RPBE": [1.6, 1.3, 1.1]}}}, "in_rev-vdW-DF2": {"apart": {"AlH(MeCp)*": "Al to 2 Al and 1 Sc; H to 1 Sc", "Al(MeCp)*": "Al to 3 Al", "H*": "H to 2 Al and 1 Sc"}, "along_the_path": {"before": {"eV_against_the_top_on_the_structures_mesh": -0.24, "parting_Al1–H15_Å": 1.71, "bonded": "Al to 2 Al and 1 Sc; H to 1 Sc"}, "top": {"eV_against_the_top_on_the_structures_mesh": 0.0, "parting_Al1–H15_Å": 2.0, "bonded": "Al to 2 Al and 1 Sc; H to 1 Sc"}, "after": {"eV_against_the_top_on_the_structures_mesh": -0.24, "parting_Al1–H15_Å": 4.34, "bonded": "Al to 3 Al; H to 2 Al and 1 Sc"}}, "at_the_top": {"bonds_to_the_slab_Å": {"Al1–Sc(s)": [2.72], "Al1–Al(s)": [2.76, 3.02], "H15–Sc(s)": [2.0]}, "own_bonds_Å": {"Al1–C6": 2.3, "C2–C6": 1.5, "Al1–C7": 2.29, "C6–C7": 1.43, "Al1–C9": 2.26, "C7–C9": 1.43, "Al1–C11": 2.23, "C9–C11": 1.42, "Al1–C13": 2.23, "C6–C13": 1.43, "C11–C13": 1.43, "Al1–H15": 2.0}, "bader_charge_e": -0.45, "bader_charges_e": {"Al1": 1.09, "C2": 0.02, "C6": -0.17, "C7": -0.22, "C9": -0.22, "C11": -0.23, "C13": -0.25}, "work_function_eV": {"clean": 4.43, "with_it": 3.76}, "d_band_centre_of_the_bonded_atoms_when_clean_eV": 1.95, "largest_move_of_a_slab_atom_Å": 0.2, "wavenumbers_cm-1": "311i 33 45 50 95 117 120 132 199 230 305 324 435 586 591 601 625 778 795 833 847 875 925 969 1005 1023 1037 1059 1157 1221 1225 1326 1355 1365 1387 1435 1437 1470 2914 2974 2979 3124 3127 3140 3152", "structure_Å": "Al1 0.00 0.00 2.08; C2 1.74 -2.64 3.39; H3 2.64 -2.36 2.82; H4 1.20 -3.41 2.82; H5 2.06 -3.09 4.34; C6 0.87 -1.45 3.64; C7 -0.55 -1.45 3.77; H8 -1.20 -2.30 3.60; C9 -0.98 -0.13 4.11; H10 -2.01 0.20 4.24; C11 0.18 0.70 4.19; H12 0.19 1.76 4.39; C13 1.31 -0.11 3.89; H14 2.35 0.22 3.84; H15 0.94 1.59 1.31; Sc(s) -0.37 1.44 -0.20; Al(s) -1.90 -1.04 -0.02; Al(s) 1.10 -1.13 -0.19"}}, "run_times": ["a search for a fragment's poses with the learned potential PET-MAD (79 atoms): 956 s on 16 vCPUs (AMD EPYC).", "a search for a step's saddles with the learned potential PET-MAD (79 atoms): 1,298 s on 16 vCPUs (AMD EPYC).", "rev-vdW-DF2 search for a saddle and its ends in our DFT code, with the learned potential PET-MAD choosing the steps, 2 runs (79 atoms): 587 to 932 s each on 16 vCPUs (AMD EPYC, Intel Xeon).", "rev-vdW-DF2 relaxation of a slab in our DFT code (64 atoms): 17 s on 16 vCPUs (AMD EPYC).", "rev-vdW-DF2 single point on a slab in our DFT code, with a search for lower electronic states, 3 runs (64 to 79 atoms): 14 to 255 s each on 16 vCPUs (AMD EPYC).", "r²SCAN+rVV10 single point on a slab in our DFT code, with a search for lower electronic states, 2 runs (64 to 79 atoms): 59 to 180 s each on 16 vCPUs (AMD EPYC).", "optB88-vdW single point on a slab in our DFT code, with a search for lower electronic states, 2 runs (64 to 79 atoms): 23 to 41 s each on 16 vCPUs (AMD EPYC).", "RPBE single point on a slab in our DFT code, with a search for lower electronic states, 2 runs (64 to 79 atoms): 12 to 31 s each on 16 vCPUs (AMD EPYC).", "searches for saddles and their ends with a learned potential, and not DFT (79 atoms): 24 s on one shared H100.", "rev-vdW-DF2 force constants of an adsorbate by finite differences in our DFT code, 3 runs (79 atoms): 333 to 531 s each on 16 vCPUs (AMD EPYC)."]}